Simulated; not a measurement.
{"step": "cyclo[CCHCHCHCH]* → cyclo[CCCHCHCH]* + H*", "face": "RhAl(110)", "about": "Part of a network of reactions for the thermal atomic layer deposition of RhAl on itself. The slab was cut from the crystal at rev-vdW-DF2's lattice (a = 2.990 Å), and is 6.4 Å thick, with its lowest 50% of atoms held and Al and Rh outermost. In rev-vdW-DF2 it had the lowest surface energy of 8 endings of 5 low-index faces that aren't polar, each in its smallest cell, at chemical potentials midway between those of the film's equilibria with its two neighbouring solids. In rev-vdW-DF2's tests of this slab with Cl, CO and an adatom, a finer k-mesh than the energies' moved an energy of adsorption by up to 0.04 eV (2.3%), a wider cell (where the site was the same) by 0.009 eV (0.5%), and more held layers by 0.06 eV (3.7%), where the percentages are of those energies' mean size.", "method": "Plane-wave PAW DFT in our DFT code. rev-vdW-DF2 made the structures and vibrations, from starts that learned potentials proposed, and r²SCAN+rVV10, optB88-vdW and RPBE are single points on those structures. optB88-vdW is close kin to rev-vdW-DF2, so their agreement shows little, and RPBE has no dispersion, so it binds large fragments too weakly. A star marks what is adsorbed. Each fragment is alone in its cell on a clean face, where a film that grows is crowded and rough. Energies are electronic, with no zero-point energy unless they say so. The slab is Al32Rh32, with its lowest 32 atoms held, in a cell of 1.01 nm² by 25 Å, with a dipole correction. Its k-mesh is 2×2 shifted for structures and 3×3 for energies, which are extrapolated from a Gaussian smearing of 0.2 eV. Each energy had a search for lower electronic states. rev-vdW-DF2's also tested for a magnet, and the other methods have spin only where it found one. Wavenumbers are with the slab held still, so by the reduced mass the stretch of a bond to one of its atoms is too low, by up to about half where that atom is much the lighter. Reactants and products are each at their lowest found, and apart, from runs that aren't among those timed here. Atoms count as bonded within 1.22 times the sum of their covalent radii plus 0.1 Å, and hollows of different stacking aren't told apart.", "search": "The learned potential PET-MAD began 18 scans and 40 guesses with the bonds half made, and refined the lowest, which it also tried at 24 other places. Another learned potential climbed from 32 copies of the lowest tops. DFT tried 3 of the lowest paths, and a lower one may exist. Moves between sites and conformers are taken to be faster than the step. One calculator jumped between all these structures, which is the likely cause of any warning on its trajectory's energy.", "known_errors": ["Against 15 barriers of small molecules on Ru, Rh, Ir and NiAl, derived from measurements (three are those of functionals that match molecular beams, one of them RPBE), the mean absolute error was 0.41 eV (46% of the mean size) in rev-vdW-DF2, 0.50 (55%) in r²SCAN+rVV10, 0.35 (39%) in optB88-vdW and 0.16 (18%) in RPBE. On average rev-vdW-DF2 put the 7 from the gas 0.56 eV (77%) too low, the 5 splittings on the surface 0.29 eV (31%) too low and the 3 recombinations 0.28 eV (22%) too high. In rev-vdW-DF2, 29 differences between them of over 0.2 eV (0.87 on average) were 58% off, and 86% had the right sign. So rev-vdW-DF2 missed our pass mark (0.2 eV and 25%, with differences under 50% off and 85% right in sign). RPBE met it. Trends between faces are barely tested. No measured case had a halogen, a precursor or a large ligand, or was on Mo or a silicide.", "A random 162 steps were searched again on PET-MAD alone, about three times as hard and from another seed. In rev-vdW-DF2 its top was over 0.1 eV lower (about 14% of a typical barrier) in 24, and that much higher in 11. Only 10 of the lower ones were converged saddles that lead to the products, and those were at most 0.5 eV lower.", "As a test of the program alone, VASP made r²SCAN+rVV10 single points on the same structures for 1099 steps of smaller fragments without spin. Its barriers differed from our DFT code's by a mean 0.004 eV (0.6% of their mean size), and by at most 0.03."], "outcome": "The top is a saddle that was converged on DFT's forces, with a negative curvature along its mode. DFT relaxations from its two sides gave the structures before and after it. Those could stop at 0.05 eV/Å, so either may be a shelf and no true minimum.", "top_above_the_reactants_eV": {"rev-vdW-DF2": 0.58, "r²SCAN+rVV10": 0.52, "optB88-vdW": 0.65, "RPBE": 0.49, "range": "0.16 eV, 29% of their mean size (0.13 eV without RPBE)"}, "reaction_energy_eV": {"rev-vdW-DF2": -0.15, "r²SCAN+rVV10": -0.29, "optB88-vdW": -0.07, "RPBE": -0.25, "range": "0.22 eV, 116% of their mean size (0.22 eV without RPBE)", "signs": "agree"}, "rates": {"about": "By transition-state theory, at kT/h over the highest in free energy of the top and the two sides, with no tunnelling, diffusion or count of equivalent paths. Where two fragments meet, a constant is per site, and is to be multiplied by both coverages. The adsorbate's atoms vibrate harmonically on a rigid slab, with imaginary modes and those under 50 cm⁻¹ raised to that, which understates the entropy of what is loosely bound.", "°C": [200, 300, 400], "forward": {"rev-vdW-DF2_zero_point_change_to_the_top_eV": -0.14, "rev-vdW-DF2_prefactor_over_the_top_at_300_°C_per_s": "1.0e+13", "log10_rate_constant_per_s": {"rev-vdW-DF2": [8.2, 9.1, 9.8], "r²SCAN+rVV10": [9.0, 9.7, 10.3], "optB88-vdW": [7.5, 8.5, 9.3], "RPBE": [9.2, 10.0, 10.5], "range": [1.7, 1.5, 1.2], "range_without_RPBE": [1.5, 1.2, 1.0]}}, "backward": {"rev-vdW-DF2_zero_point_change_to_the_top_eV": 0.01, "rev-vdW-DF2_prefactor_over_the_top_at_300_°C_per_s": "3.4e+12", "log10_rate_constant_per_s": {"rev-vdW-DF2": [4.5, 6.0, 7.0], "r²SCAN+rVV10": [3.8, 5.4, 6.5], "optB88-vdW": [4.7, 6.1, 7.1], "RPBE": [4.5, 5.9, 6.9], "range": [0.9, 0.7, 0.6], "range_without_RPBE": [0.9, 0.7, 0.6]}}}, "in_rev-vdW-DF2": {"apart": {"cyclo[CCHCHCHCH]*": "C to 1 Al; C to 1 Rh (×2)", "cyclo[CCCHCHCH]*": "C to 2 Al and 1 Rh (×2)", "H*": "H to 1 Al and 2 Rh"}, "along_the_path": {"before": {"eV_against_the_top_on_the_structures_mesh": -0.29, "parting_C2–H3_Å": 1.14, "bonded": "C to 1 Al and 1 Rh (×2); H to 1 Rh"}, "top": {"eV_against_the_top_on_the_structures_mesh": 0.0, "parting_C2–H3_Å": 1.59, "bonded": "C to 2 Al and 1 Rh; C to 1 Al and 1 Rh; H to 1 Rh"}, "after": {"eV_against_the_top_on_the_structures_mesh": -0.48, "parting_C2–H3_Å": 2.57, "bonded": "C to 2 Al and 1 Rh (×2); H to 1 Rh"}}, "at_the_top": {"bonds_to_the_slab_Å": {"C1–Al(s)": [2.04, 2.41], "C1–Rh(s)": [2.22], "C2–Al(s)": [2.07], "C2–Rh(s)": [2.17], "H3–Rh(s)": [1.62]}, "own_bonds_Å": {"C1–C2": 1.52, "C2–C4": 1.43, "C4–H5": 1.09, "C4–C6": 1.4, "C6–H7": 1.09, "C1–C8": 1.42, "C6–C8": 1.4, "C8–H9": 1.09}, "bader_charge_e": -1.29, "bader_charges_e": {"C1": -0.74, "C2": -0.6, "H3": 0.03, "C4": -0.03, "H5": 0.04, "C6": -0.03, "H7": 0.04, "C8": -0.02, "H9": 0.04}, "work_function_eV": {"clean": 5.05, "with_it": 4.68}, "d_band_centre_of_the_bonded_atoms_when_clean_eV": -1.61, "largest_move_of_a_slab_atom_Å": 0.12, "wavenumbers_cm-1": "768i 84 132 167 254 278 313 467 586 608 734 796 813 816 896 923 1054 1075 1112 1198 1276 1397 1421 1840 3107 3119 3131", "structure_Å": "C1 0.00 0.00 1.43; C2 -0.70 1.34 1.50; H3 -2.28 1.53 1.48; C4 -0.59 1.78 2.85; H5 -1.05 2.69 3.24; C6 0.14 0.84 3.58; H7 0.41 0.93 4.63; C8 0.49 -0.23 2.74; H9 1.09 -1.09 3.03; Al(s) 0.61 1.82 -0.03; Al(s) -1.25 -0.75 0.00; Rh(s) 1.39 -0.69 -0.16; Rh(s) -2.09 1.84 -0.10"}}, "run_times": ["a search for a fragment's poses with the learned potential PET-MAD (73 atoms): 447 s on 16 vCPUs (Intel Xeon).", "a search for a step's saddles with the learned potential PET-MAD (73 atoms): 793 s on 16 vCPUs (AMD EPYC).", "rev-vdW-DF2 search for a saddle and its ends in our DFT code, with the learned potential PET-MAD choosing the steps, 2 runs (73 atoms): 281 to 509 s each on 16 vCPUs (AMD EPYC, Intel Xeon).", "rev-vdW-DF2 relaxation of a slab in our DFT code (64 atoms): 21 s on 16 vCPUs (AMD EPYC).", "rev-vdW-DF2 single point on a slab in our DFT code, with a search for lower electronic states, 3 runs (64 to 73 atoms): 12 to 339 s each on 16 vCPUs (AMD EPYC, Intel Xeon).", "r²SCAN+rVV10 single point on a slab in our DFT code, with a search for lower electronic states, 2 runs (64 to 73 atoms): 72 to 346 s each on 16 vCPUs (AMD EPYC, Intel Xeon).", "optB88-vdW single point on a slab in our DFT code, with a search for lower electronic states, 2 runs (64 to 73 atoms): 21 to 34 s each on 16 vCPUs (AMD EPYC).", "RPBE single point on a slab in our DFT code, with a search for lower electronic states, 2 runs (64 to 73 atoms): 18 to 79 s each on 16 vCPUs (AMD EPYC, Intel Xeon).", "searches for saddles and their ends with a learned potential, and not DFT (73 atoms): 21 s on one shared H100.", "rev-vdW-DF2 force constants of an adsorbate by finite differences in our DFT code, 2 runs (73 atoms): 367 to 949 s each on 16 vCPUs (AMD EPYC, Intel Xeon)."]}